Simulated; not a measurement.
{"formula": "MgPd6Ag5", "space_group": "Cmmm", "property": "electric field gradients and quadrupole couplings", "method": {"name": "r²SCAN", "program": "our DFT code", "known_error": "In our tests on 74 crystals, 83 quadrupole couplings of various elements lay typically 10% from the measured ones, and within 25% four times in five, though small ones can be far off."}, "notes": ["The gradients are for atoms at rest. Vzz is the tensor's principal value of largest size. A coupling is the size of eQVzz/h, for the isotope's tabulated quadrupole moment Q (Stone, IAEA, INDC(NDS)-0833, 2021). A site's number counts its element's sites in the structure's order."], "caution": "Some of these results are doubtful; see the notes after them.", "structure": {"cell": {"a": 4.053, "b": 12.138, "c": 7.772}, "sites": [["Mg", "2a", 0, 0, 0], ["Pd", "4l", 0, 0.5, 0.2433], ["Pd", "8n", 0, 0.1652, 0.2476], ["Ag", "2d", 0, 0, 0.5], ["Ag", "4i", 0, 0.332, 0], ["Ag", "4j", 0, 0.334, 0.5]], "relaxed_in": "r²SCAN", "starting_structure": "a calculated one from the Alexandria database"}, "values": {"sites": {"Mg": {"Vzz_1e21_V_per_m2": -0.39, "asymmetry": 0.49, "Vzz_axis": "along c", "isotope": "25Mg", "quadrupole_coupling_size_MHz": 1.88, "highest_NQR_line_MHz": 0.542}, "Pd1": {"Vzz_1e21_V_per_m2": -2.94, "asymmetry": 0.39, "isotope": "105Pd", "quadrupole_coupling_size_MHz": 46.9, "highest_NQR_line_MHz": 13.7}, "Pd2": {"Vzz_1e21_V_per_m2": 2.01, "asymmetry": 0.46, "isotope": "105Pd", "quadrupole_coupling_size_MHz": 32.0, "highest_NQR_line_MHz": 9.25}, "Ag1": {"Vzz_1e21_V_per_m2": -1.72, "asymmetry": 0.82}, "Ag2": {"Vzz_1e21_V_per_m2": -2.72, "asymmetry": 0.14}, "Ag3": {"Vzz_1e21_V_per_m2": -1.89, "asymmetry": 0.44}}}, "ground_state": {"method": "r²SCAN", "program": "our DFT code", "energy_above_hull_meV_per_atom": 19, "magnetic_order": "none"}, "notes_on_the_results": {"notes": ["The gradient at Pd1 and Pd2 is what is left of large parts that cancel. In our repeats of gradients over 0.3 × 10²¹ V/m² that passed our other checks, our DFT code's and VASP's sizes differed by over a quarter at 3 of 36 sites of Pd and 12 of 55 of Pt.", "At Pd1, Pd2, Ag1, Ag2 and Ag3, a coarser mesh of k-points may change the gradient by up to a quarter, or by 0.04 × 10²¹ V/m² where it is small.", "Where the asymmetry is near 1, Vzz's sign and axis say little."]}, "run_times": {"this_property": ["Our DFT code, r²SCAN single point with electric field gradients, 2 runs (12 atoms): 8 s (480 k-points) and 21 s (960 k-points) on 16 vCPUs."]}}